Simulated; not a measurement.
{"formula": "C16H16CuO4", "space_group": "P-1", "property": "effective masses", "method": {"name": "r²SCAN+rVV10 without spin–orbit coupling or phonons, as the bare bands' conductivity masses, averaged over each edge's carriers at 300 K", "program": "The DFT code and BoltzTraP2 26.3.1"}, "notes": ["A carrier's mass is the harmonic mean over directions.", "The distance to the next band is the least at one k-point, among the states within 0.1 eV of the edge.", "A density-of-states mass is that of one band with both spins which would hold as many carriers.", "The moments are held in their order, which a real crystal may have lost at 300 K. Another order, even of nearly the same energy, can halve or double a heavy mass.", "Values are capped at 50 mₑ. A heavier mass is only rough, and the interpolation's noise can make it far too light.", "Coordinates of k are in the reciprocal axes of the conventional cell.", "The remaining notes are on the crystal's structure and ground state.", "r²SCAN binds monovalent Cu in oxides too weakly against divalent Cu and the metal, by about 0.1 eV for each Cu atom in our test against measurement. So it makes Cu₂O unstable against CuO and Cu, though the real one is stable.", "Without a U, the gap in r²SCAN+rVV10 of a compound with moments on an open d shell can be several times too narrow.", "r²SCAN+rVV10 can choose the wrong magnetic order, or give one to a crystal that really has none."], "caution": "Some of these results are doubtful; see the notes after them.", "values": {"electron_mass_mₑ": 37, "electron_masses_by_direction_mₑ": {"along a": 13, "at 17° from [01−1]": "over 50", "at 14° from [011]": "over 50"}, "electron_density_of_states_mass_mₑ": 13, "effective_density_of_conduction_states_at_300_K_per_cm3": 1.1e+21, "conduction_bottom_at": "zone-boundary point k = (0.5, 0, 0)", "distance_to_the_next_conduction_band_of_its_spin_eV": 0.0, "distance_to_the_conduction_bottom_of_the_other_spin_eV": 0.82, "hole_mass_mₑ": 10, "hole_masses_by_direction_mₑ": {"at 3° from a": 4.2, "at 11° from [01−1]": 19, "at 18° from [011]": "over 50"}, "hole_density_of_states_mass_mₑ": 5.5, "effective_density_of_valence_states_at_300_K_per_cm3": 3.3e+20, "valence_top_at": "zone-boundary point k = (0, 0, 0.5)", "distance_to_the_next_valence_band_of_its_spin_eV": 0.02, "distance_to_the_valence_top_of_the_other_spin_eV": 0.29}, "structure": {"cell": {"a": 7.419, "b": 8.973, "c": 10.686, "alpha": 90.98, "beta": 93.03, "gamma": 107.23}, "sites": [["Cu", "2i", 0.0132, 0.3299, 0.3474], ["H", "2i", 0.1655, 0.7877, 0.0733], ["H", "2i", 0.2254, 0.8759, 0.2731], ["H", "2i", 0.144, 0.036, 0.308], ["H", "2i", 0.1734, 0.3069, 0.0408], ["H", "2i", 0.2167, 0.6224, 0.0107], ["H", "2i", 0.2813, 0.9731, 0.6972], ["H", "2i", 0.2891, 0.0824, 0.0901], ["H", "2i", 0.3262, 0.997, 0.4065], ["H", "2i", 0.3534, 0.7235, 0.1424], ["H", "2i", 0.3488, 0.9169, 0.9162], ["H", "2i", 0.4413, 0.5768, 0.4207], ["H", "2i", 0.4474, 0.7368, 0.5194], ["H", "2i", 0.4831, 0.4438, 0.792], ["H", "2i", 0.4533, 0.3588, 0.2529], ["H", "2i", 0.4874, 0.5909, 0.9027], ["H", "2i", 0.5124, 0.2356, 0.6429], ["C", "2i", 0.0518, 0.8421, 0.4296], ["C", "2i", 0.0757, 0.5765, 0.1783], ["C", "2i", 0.107, 0.4113, 0.8084], ["C", "2i", 0.1419, 0.2033, 0.6106], ["C", "2i", 0.1615, 0.2688, 0.8411], ["C", "2i", 0.1954, 0.9451, 0.3498], ["C", "2i", 0.1905, 0.1723, 0.743], ["C", "2i", 0.196, 0.2332, 0.9652], ["C", "2i", 0.2108, 0.6867, 0.0977], ["C", "2i", 0.2517, 0.5434, 0.7723], ["C", "2i", 0.2584, 0.0468, 0.7725], ["C", "2i", 0.2619, 0.107, 0.993], ["C", "2i", 0.2817, 0.2738, 0.528], ["C", "2i", 0.2953, 0.0147, 0.8963], ["C", "2i", 0.4542, 0.5548, 0.8036], ["C", "2i", 0.4877, 0.2986, 0.5609], ["O", "2i", 0.1203, 0.8058, 0.5322], ["O", "2i", 0.1374, 0.4686, 0.2236], ["O", "2i", 0.2249, 0.6641, 0.7236], ["O", "2i", 0.2483, 0.3201, 0.4189]], "relaxed_in": "r²SCAN+rVV10", "starting_structure": "a measured one from the Crystallography Open Database"}, "ground_state": {"method": "r²SCAN+rVV10", "program": "dft", "energy_above_hull_meV_per_atom": 194, "magnetic_order": "ferromagnetic", "kind_of_order_is_decided_in_this_method": false}, "notes_on_the_results": {"notes": ["Electrons, whose edge lies at the zone-boundary point k = (0.5, 0, 0): 12.9 mₑ along a, 460 at 17° from [01−1] and 3000 at 14° from [011], with a harmonic mean of 37.4. Their density-of-states mass, that of one band with both spins which would hold as many carriers as all their valleys do, is 12.6 mₑ. At the edge's own wavevector, the next band of its spin lies 0.01 eV higher. Among the states within 0.1 eV of the edge, that vertical distance falls to zero. The other spin's edge lies about 0.82 eV higher.", "Holes, whose edge lies at the zone-boundary point k = (0, 0, 0.5): 4.23 mₑ at 3° from a, 18.9 at 11° from [01−1] and 810 at 18° from [011], with a harmonic mean of 10.3. Their density-of-states mass, that of one band with both spins which would hold as many carriers as all their valleys do, is 5.52 mₑ. At the edge's own wavevector, the next band of its spin lies 0.08 eV lower. Among the states within 0.1 eV of the edge, that vertical distance falls to about 0.02 eV. The other spin's edge lies about 0.29 eV lower.", "HSE06 puts the valence top at zone-boundary point k = (0.5, 0, 0), so the holes' masses may differ from these.", "The gap of these bands, 1.63 eV, is well under HSE06's, 3.44, but HSE06 can overstate the gaps of such compounds, so either may be the nearer.", "The remaining notes are on the crystal's structure and ground state.", "Its volume ends 5% smaller than in the measured structure from which it began. The calculation leaves out thermal and zero-point expansion.", "The magnetic order is undecided, since the lowest states are too close to rank with confidence."], "on_the_method": {"known_error": "We have no test on magnets or on crystals of molecules or on bands as narrow as its electrons' and holes', whose masses depend strongly on the functional, and whose real carriers often hop as small polarons."}}, "run_times": {"this_property": ["r²SCAN+rVV10 single point with band energies, 4 runs (74 atoms, 60 k-points, spin-polarised): from 2.5 min (bands at 42 k-points) to 4.5 min (bands at 320 k-points) on 16 vCPUs (Intel Xeon), summing to 14 min.", "BoltzTraP2, band interpolation and Boltzmann transport (74 atoms, 6 bands, 269 irreducible k-points): 3 s on 4 vCPUs (Intel Xeon).", "Together these used 3.6 vCPU-hours."]}}